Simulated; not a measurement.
{"formula": "NiCu2Zn5", "space_group": "I4/mmm", "property": "orbital make-up of the electronic states", "method": {"name": "r²SCAN, with Löwdin's projections of the states", "program": "our DFT code", "known_error": "In our tests on 61 crystals, our DFT code and VASP agreed within 0.05 eV on a centre and 1 point on a share nine times in ten, but another choice of orbitals often changes a share by 10 to 60% of itself, and typically moves a centre by 0.1 eV, or by 0.3 for an early metal's d and 0.7 for a metal's p."}, "notes": ["Our DFT code projects the states on free atoms' orbitals, made orthogonal by Löwdin's method, and our own script averages over energy, so counts and shares are approximate.", "A shell's centre is the mean energy of the middle 80% of its filled states, over all its element's atoms, and its marks are the means around their 10% and 90% points. Its count includes its share of the bonds, so a formally empty shell has one too.", "In our tests against measurement (in arXiv:1505.05245 and arXiv:2007.11150), r²SCAN put the d states of Zn and Cd 1.6 to 3.2 eV too high.", "Energies are from the Fermi level, and states are counted down to −12 eV, or −17 for Zn 3d. A shell may have gaps between its marks, so its centre is a mean and needn't be a level. Weight in a distant band can pull a mark far out, and the centre too.", "Densities of states are of both spins, and are converged to about 5%, except beside narrow peaks and in dips. Those at the Fermi level are averaged over about 0.1 eV, so beside a steep edge they take in its tail."], "caution": "Some of these results are doubtful; see the notes after them.", "values": {"filled_shells": {"Ni 3d": {"electrons_per_atom": 9.1, "centre_eV": -1.84, "lower_mark_eV": -3.1, "upper_mark_eV": -0.9}, "Cu 3d": {"electrons_per_atom": 9.8, "centre_eV": -3.46, "lower_mark_eV": -4.6, "upper_mark_eV": -2.6}, "Zn 3d": {"electrons_per_atom": 10.0, "centre_eV": -7.86, "lower_mark_eV": -8.5, "upper_mark_eV": -7.2}}, "states_at_the_fermi_level_per_eV_per_atom": 0.3, "mean_states_per_eV_per_atom_in_ranges_from_the_fermi_level": {"−1.5 to 0 eV": 0.43, "−0.3 to 0 eV": 0.33, "0 to 0.3 eV": 0.28, "0 to 1.5 eV": 0.23}, "shares_at_the_fermi_level_percent": {"Ni 3d": 23, "Cu 3d": 6, "Zn 3d": 2, "the rest": 70}, "states_at_the_fermi_level_per_eV_per_atom_of_its_element": {"Ni 3d": 0.55, "Cu 3d": 0.07, "Zn 3d": 0.007}}, "structure": {"cell": {"a": 3.759, "c": 14.16}, "sites": [["Ni", "2a", 0, 0, 0], ["Cu", "4e", 0, 0, 0.2481], ["Zn", "2b", 0, 0, 0.5], ["Zn", "8g", 0, 0.5, 0.1263]], "relaxed_in": "r²SCAN", "starting_structure": "a calculated one from the Alexandria database"}, "ground_state": {"method": "r²SCAN", "program": "our DFT code", "energy_above_hull_meV_per_atom": 28, "magnetic_order": "none"}, "notes_on_the_results": {"notes": ["Within 1.5 eV of the Fermi level the density of states, per eV and atom and averaged over about 0.1 eV, is highest (0.85) at −1.40 eV. Within 1.5 eV of the Fermi level it is lowest (0.18) at +1.30 eV.", "The rest of the states lies in shells that aren't named, such as most elements' outer s, or in no orbital, as between the atoms. At the Fermi level it is so large that the named shells are a poor description. Most metals' empty p shells aren't projected on, so their neighbours' counts and shares take in part of that weight."]}, "run_times": {"this_property": ["Our DFT code, r²SCAN single point with density of states (8 atoms, 10×10×10 k-mesh, 18×18×18 k-mesh for the density of states): 23 s on 16 vCPUs (AMD EPYC)."]}}